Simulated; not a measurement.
{"formula": "Ag2Al2Se3S", "space_group": "C2", "property": "point defect", "of": {"defect": "Ce on Ag's site"}, "method": {"name": "HSE06 supercell at one k-point, with the atoms held where r²SCAN left them after a search in PBEsol, and corrected for its size", "program": "VASP 6.6.1, with our DFT code for the band gap and the permittivities, and pydefect 0.10.1 for the correction", "known_error": "Levels of a 4f shell weren't checked against measurement, but in r²SCAN Eu's lay 1.1 and 2.9 eV nearer the valence band, in two crystals, than an empirical model of spectra puts them."}, "notes": ["Charges from +3 to −1 were calculated, in a supercell of 48 atoms whose images lie 10.9 Å apart. There, at one mean-value k-point, away from Γ, VASP relaxed 22 defect structures with PBEsol, and then, with r²SCAN, the best at each charge that the defect held. A relaxation stops, often at its first step in the second functional, once it is predicted to gain under 4 meV more in the first or 8 meV in the second, and that gain is counted. One that runs out of steps may have up to 50 meV left. The size correction (after Kumagai and Oba) uses a static permittivity of 8.0 to 8.5 by axis.", "VASP then ran HSE06 on four of the defect's structures and on the perfect cell, with the atoms held. Those are the states that were stable in r²SCAN or might become so, with any other spin that lay lowest in PBEsol but that neither of the two could hold, and the hybrid hasn't tested any other charge. The valence-band top is the perfect cell's highest level, moved by r²SCAN's step from its k-point to the true top, and the gap of 2.5 eV is HSE06's by our DFT code.", "Where Ce has a partly filled d or f shell, its levels are less sure, since its structures and spins come from semilocal functionals, and a hybrid too can misplace such a shell. Spin–orbit coupling is left out, though it is strong in the f shell of Ce.", "Each charge's spin was chosen at a k-point that splits degenerate levels, and in PBEsol unless another came close there, so a higher one may be the true one. Only the nearest neighbours are listed, so longer bonds may be left out.", "The remaining notes are on the crystal's structure and ground state.", "r²SCAN puts Cu's and Ag's filled d levels too high, so such a compound's gap is typically 0.6 to 1.1 eV too narrow, and can close."], "caution": "Some of these results are doubtful; see the notes after them.", "structure": {"cell": {"a": 12.223, "b": 5.982, "c": 5.883, "beta": 118.28}, "sites": [["Ag", "4c", 0.1158, 0, 0.8415], ["Al", "4c", 0.1233, 0.489, 0.3775], ["Se", "2a", 0, 0.7069, 0], ["Se", "4c", 0.2539, 0.7348, 0.7204], ["S", "2b", 0, 0.296, 0.5]], "relaxed_in": "r²SCAN", "starting_structure": "a calculated one from the Open Quantum Materials Database"}, "values": {"host_band_gap_eV": 2.5, "stable_charges": [2, 1, 0], "transition_levels": [{"charges": "+2/+1", "above_valence_band_eV": 1.85, "below_conduction_band_eV": 0.65}, {"charges": "+1/0", "above_valence_band_eV": 2.23, "below_conduction_band_eV": 0.27}]}, "ground_state": {"method": "r²SCAN", "program": "our DFT code", "energy_above_hull_meV_per_atom": 3, "magnetic_order": "none"}, "notes_on_the_results": {"notes": ["As the Fermi level rises through the gap, the defect's charge goes from +2 to +1, then 0. (+2/+1) lies 1.85 eV above the valence-band top and 0.65 eV below the conduction-band bottom. (+1/0) lies 2.23 eV above the valence-band top and 0.27 eV below the conduction-band bottom. No negative state was found to be stable in the gap.", "Counting from the valence-band top, the study from r²SCAN's energies, in the same gap, has (+2/+1) at 1.72 eV; (+1/0) at 2.25 eV.", "At a charge of +2, with one unpaired electron and 98% of the atoms' spin on one Ce, it has 1 S at 2.75 Å and 3 Se at 2.84 to 3.00 Å, where Ag had 1 S at 2.55 Å and 3 Se at 2.65 to 2.69 Å, and lies 0.7 Å off the site. At a charge of +1, with two unpaired electrons and 92% of the atoms' spin on one Ce, it has 1 S at 2.78 Å and 5 Se at 2.85 to 3.48 Å, where Ag had 1 S at 2.55 Å and 3 Se at 2.65 to 2.69 Å, and lies 0.8 Å off the site. At a charge of 0, with one unpaired electron and 98% of the atoms' spin on one Ce, it has 4 Se at 2.81 to 3.22 Å, 1 S at 2.83 Å, 1 Al at 3.13 Å and 1 Ag at 3.31 Å, where Ag had 1 S at 2.55 Å and 3 Se at 2.65 to 2.69 Å, and lies 1.0 Å off the site, and one S atom has moved 0.8 Å away from the defect's site.", "HSE06 often makes so wide a gap too narrow, by a few tenths of an eV or, in the widest, by over 2 eV, so levels may lie further from one edge or both than is given, and one just inside the true gap may be missed."]}, "run_times": {"this_property": ["Our DFT code, r²SCAN single point (8 atoms, 60 k-points): 11 s on 4 vCPUs (AMD EPYC).", "Our DFT code, HSE06 single point with band energies (8 atoms, 60 k-points, bands at 3 k-points): 76 s on 16 vCPUs (AMD EPYC).", "Our DFT code, r²SCAN single point with band energies (8 atoms, 5×5×5 k-mesh, bands at 4 k-points): 15 s on 4 vCPUs (AMD EPYC).", "Our DFT code, r²SCAN DFPT Γ-point phonons, permittivity and Born charges with their ground state (8 atoms, 75 k-points, further k-points of its own for the field's response): 47 s on 16 vCPUs (AMD EPYC).", "pydefect, finite-size charge corrections, 26 runs: 2 to 4 s each on 4 vCPUs, summing to 71 s.", "Its runs, timed or not, include those on the perfect crystal, and the semilocal search for the defect's structures."]}}